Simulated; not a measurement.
{"formula": "Ca2TeAt2", "space_group": "P-3m1", "property": "spin–orbit splittings at the band edges", "method": {"name": "r²SCAN with spin–orbit coupling", "program": "dft", "known_error": "In our tests on 11 semiconductors with no atom heavier than tellurium, r²SCAN's split-off energies were typically 5% under the measured ones (in Carrier and Wei, arXiv:cond-mat/0403409), while its gaps are usually too narrow, and its spin splittings have had only one test against measurement (Sakano et al., arXiv:1205.3005)."}, "notes": ["The bands, and so the gap, were made self-consistent with spin–orbit coupling, with no atom moved.", "The crystal has an inversion, which with time reversal keeps every level twofold, so no band's spins are split.", "The remaining notes are on the crystal's structure and ground state.", "Nearly all the compounds of At from which the hull is built are copies of like elements' compounds, so a missing competing phase is likelier than usual.", "Spin–orbit coupling, left out unless a result names it, is strong in At. In our r²SCAN tests it raised four astatides' formation energies by 0.2 eV per At atom, lowered KAtF₄'s by as much, and narrowed the astatides' gaps by up to 0.9 eV.", "The gap in r²SCAN+rVV10 is typically 20 to 30% too narrow, by our tests.", "With spin–orbit coupling a gap in r²SCAN+rVV10 is usually too narrow, so it needn't be nearer the real one than the gap without."], "structure": {"cell": {"a": 4.516, "c": 10.926}, "sites": [["Ca", "2d", "1/3", "2/3", 0.1671], ["Te", "1a", 0, 0, 0], ["At", "2d", "1/3", "2/3", 0.6603]], "relaxed_in": "r²SCAN+rVV10", "starting_structure": "a guess, made by putting other elements into another crystal's structure, with its cell estimated from like compounds, by learned potentials and a fit to DFT's volumes"}, "values": {"r²SCAN_gap_without_the_coupling_eV": 2.75, "r²SCAN_gap_with_the_coupling_eV": 2.07, "valence_top_at": "Γ", "conduction_bottom_at": "M", "valence_spin_splitting_meV": 0, "valence_spin_splitting_coefficient_α_eV_Å": 0, "conduction_spin_splitting_meV": 0, "conduction_spin_splitting_coefficient_α_eV_Å": 0}, "ground_state": {"method": "r²SCAN+rVV10", "program": "dft", "energy_above_hull_meV_per_atom": 2, "magnetic_order": "none"}, "notes_on_the_results": {"notes": ["Without the coupling, the valence edge at Γ has three levels within 23 meV. With it, the second pair of levels there lies 38 meV lower than the first, and the third 596 meV lower. The closest fit to one threefold level has a split-off energy of 576 meV. That doesn't count as a value, since without the coupling another level lies 695 meV lower, and the coupling here may be strong enough to mingle the two.", "Without the coupling, the conduction edge isn't a threefold level that lies clear of the other bands, so it gets no split-off energy.", "The remaining notes are on the crystal's structure and ground state.", "The crystal's relaxation began in space group C2/m with 5 atoms in the primitive cell, and ended within 0.03 Å of the higher symmetry of space group P-3m1."]}, "run_times": {"this_property": ["r²SCAN single point, 2 runs (5 atoms): 9 s (50 k-points) and 21 s (192 k-points) on 4 vCPUs (Intel Xeon).", "r²SCAN single point with band energies, 3 runs (5 atoms, 50 k-points): from 10 s (bands at 26 k-points) to 26 s (bands at 104 k-points) on 4 vCPUs (Intel Xeon), summing to 52 s.", "r²SCAN+SOC single point with band energies (5 atoms, 50 k-points, with a search for the band edges over many further k-points): 3.2 min on 16 vCPUs (Intel Xeon).", "Together these used 56 vCPU-minutes."]}}